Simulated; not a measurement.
{"formula": "Sr5Cu2O8", "space_group": "I4/mmm", "property": "band gap", "method": {"name": "HSE06, without phonons or spin–orbit coupling, but for the values that name the coupling", "program": "dft", "known_error": "In our one test on a compound with trivalent Cu, Ag or Au, the mixed-valent AgO, HSE06's gap was a few tenths of an eV narrower than the measured one, though it often overstates other metals' gaps between d levels."}, "notes": ["If this gap lies between the filled and the empty d levels of Cu, HSE06 may overstate it, since in pyrite it sets such levels over 1 eV farther apart than GW does (Zhang and Jiang, 2021, Front. Chem. 9, 747972).", "Coordinates of k are in the reciprocal axes of the conventional cell."], "values": {"band_gap_eV": 2.03, "gap_type": "direct", "valence_top_at": "zone-boundary point k = (1, 0, 0)", "conduction_bottom_at": "zone-boundary point k = (1, 0, 0)", "least_direct_gap_eV": 2.03, "band_gap_with_spin_orbit_eV": 2.04}, "structure": {"cell": {"a": 8.067, "c": 6.519}, "sites": [["Sr", "2a", 0, 0, 0], ["Sr", "8h", 0.2761, 0.2761, 0], ["Cu", "4d", 0, 0.5, 0.25], ["O", "16n", 0, 0.2689, 0.2344]], "relaxed_in": "r²SCAN", "starting_structure": "a calculated one, made by putting other elements into a structure from the Materials Project or the Crystallography Open Database and relaxing it with the learned potential PET-OMat"}, "ground_state": {"method": "r²SCAN", "program": "dft", "energy_above_hull_meV_per_atom": 36, "band_gap_eV": 0.82, "magnetic_order": "none"}, "notes_on_the_results": {"notes": ["The gap with spin–orbit coupling is HSE06's, plus the 0.01 eV that the coupling adds to the gap in r²SCAN on this structure.", "In hindsight, the test on AgO probably shows no error of HSE06's."]}, "run_times": {"this_property": ["HSE06 single point with band energies (15 atoms, 4×4×4 k-mesh, bands at 3 k-points): 27 s on 16 vCPUs (AMD EPYC).", "r²SCAN+SOC single point with band energies (15 atoms, 4×4×4 k-mesh, with a search for the band edges over many further k-points): 11 s on 16 vCPUs (AMD EPYC).", "Together these used 10 vCPU-minutes.", "Of these, the runs added for a study of the band edges with spin–orbit coupling (methods run: r²SCAN+SOC) used 2.9 vCPU-minutes.", "A calculation may also rest on runs that weren't added for it."]}}